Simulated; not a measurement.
{"formula": "YRh4Si2", "space_group": "Pnma", "property": "Bader charges", "method": {"name": "r²SCAN, with Bader's analysis of the density", "program": "our DFT code", "known_error": "In our tests on over 100 crystals, our DFT code's and VASP's mean charges of an element differed by 0.01 e in the median, and by about 0.3 e at most, in perchlorates, where our DFT code's match a calculation with all the electrons."}, "notes": ["Sites are numbered by element in the order of the structure's list, and are given only where an element's atoms differ by 0.05 e or more.", "A Bader charge is not an oxidation state: in a salt it's usually smaller, and in an alloy it also counts how the atoms share the space.", "Our own script averages the atoms' charges, and gives any maximum of the density on a bond between two like atoms of a non-metal or metalloid to those atoms.", "Electrons between the atoms, as in an electride, count as an atom's unless the density has a maximum there."], "structure": {"cell": {"a": 11.206, "b": 4.091, "c": 9.035}, "sites": [["Y", "4c", 0.1757, 0.25, 0.1492], ["Rh", "4c", -0.0002, 0.25, 0.8852], ["Rh", "4c", 0.1544, 0.25, 0.4933], ["Rh", "4c", 0.2308, 0.25, 0.8185], ["Rh", "4c", 0.4411, 0.25, 0.1734], ["Si", "4c", 0.3637, 0.25, 0.412], ["Si", "4c", 0.442, 0.25, 0.8841]], "relaxed_in": "r²SCAN", "starting_structure": "a calculated one from the Materials Cloud three-dimensional crystals database, as copied in the data set Massive Atomic Diversity"}, "values": {"mean_charges_e": {"Y": 1.75, "Rh": -0.78, "Si": 0.69}, "charges_of_unlike_sites_e": {"Rh1": -0.81, "Rh2": -0.68, "Rh3": -0.82, "Rh4": -0.82}, "mean_basin_volumes_Å3": {"Y": 12.9, "Rh": 17.2, "Si": 10.8}}, "ground_state": {"method": "r²SCAN", "program": "our DFT code", "energy_above_hull_meV_per_atom": 8, "magnetic_order": "none"}, "run_times": {"this_property": ["Our DFT code, r²SCAN single point with Bader charges (28 atoms, 216 k-points): 45 s on 16 vCPUs (AMD EPYC)."]}}